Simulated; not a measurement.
{"formula": "Ag3P11", "space_group": "Cm", "property": "pair of antisites", "of": {"defect": "Ag and P on each other's sites", "ends_as": "another defect, in which an exchanged atom lies far from the site that it was given", "charge": 0}, "method": {"name": "r²SCAN supercell, relaxed in a fixed cell", "program": "dft", "known_error": "It wasn't checked against measurement; in our tests larger cells changed it by up to 0.52 eV, and may change it by more where the two atoms aren't neighbours or leave their sites."}, "notes": ["Two nearby atoms of unlike elements, from among Ag and P, were exchanged in a supercell of 84 atoms that repeats every 13.0 Å, and all atoms were relaxed in the fixed cell.", "Only the neutral defect was calculated, though in a crystal with a gap a charged one may cost less.", "An element's sites are numbered in the order in which the structure lists them."], "values": {"energy_to_exchange_two_nearby_atoms_eV": 2.63}, "structure": {"cell": {"a": 13.049, "b": 7.587, "c": 6.637, "beta": 118.92}, "sites": [["Ag", "2a", 0, 0, 0], ["Ag", "2a", 0.2921, 0, 0.0269], ["Ag", "2a", 0.589, 0, 0.7982], ["P", "2a", 0.0832, 0, 0.7245], ["P", "2a", 0.4917, 0, 0.0485], ["P", "2a", 0.8104, 0, 0.0399], ["P", "4b", 0.0209, 0.2443, 0.5272], ["P", "4b", 0.0802, 0.2713, 0.2622], ["P", "4b", 0.2627, 0.3507, 0.498], ["P", "4b", 0.3333, 0.2775, 0.2676]], "relaxed_in": "r²SCAN", "starting_structure": "a measured one from the Crystallography Open Database"}, "ground_state": {"method": "r²SCAN", "program": "dft", "energy_above_hull_meV_per_atom": 0, "magnetic_order": "none"}, "notes_on_the_results": {"notes": ["The cheapest pair is Ag3–P2 (2.53 Å), whose exchange takes 2.63 eV.", "The exchanged P ends 1.5 Å from the site that it was given, so the energy is that of what the swap turns into, and not of a plain pair of antisites. The distances that shorten by 0.4 Å or more, to under 3.6 Å, are 2 P–P from 4.07 to 3.19 Å and 2 P–P from 4.58 to 3.49 Å. One P atom moves by 1.5 Å.", "The crystal's gap in r²SCAN is 0.97 eV, and the swap leaves 2.0 empty states in it, about 0.7 eV above the valence band.", "A learned potential (PET-OMat) gave DFT its first guesses, and found no other low minimum by pushing the atoms around this pair, leaving aside any in which it goes back. Also relaxed: Ag2–P1 (2.48 Å), 0.13 eV higher; Ag1–P6 (3.46 Å), 0.13 eV higher; Ag3–P3 (2.54 Å), 0.18 eV higher; Ag3–P5 (3.58 Å), 0.29 eV higher; Ag2–P6 (4.26 Å), 0.33 eV higher; Ag1–P3 (2.61 Å) from a pushed guess, 0.34 eV higher; Ag3–P4 (2.50 Å), 0.35 eV higher; Ag1–P1 (2.54 Å), 0.38 eV higher; Ag1–P5 (2.57 Å), 0.40 eV higher; Ag3–P7 (3.62 Å), 0.47 eV higher; Ag2–P7 (2.54 Å), 0.48 eV higher; Ag2–P2 (2.54 Å), 0.51 eV higher; and 7 more. Further pairs were relaxed only with that potential, which can't rule out Ag2–P5 (3.73 Å), Ag1–P7 (3.80 Å), Ag1–P4 (3.77 Å) and 6 more. The relaxation kept any symmetry that the pair has, which may be all that stops its atoms from going back.", "The remaining notes are on the crystal's structure and ground state.", "At its size, the gap in r²SCAN is typically 20 to 40% too narrow, by our tests, and can be under half the real one."]}, "run_times": {"this_property": ["The learned potential PET-OMat, relaxations of a supercell with an antisite pair (84 atoms, 28 defect positions): 2.5 min on 16 vCPUs (AMD EPYC).", "r²SCAN relaxation in a fixed cell, 25 runs (84 atoms, 9 k-points): from 49 s (6 steps) to 2.9 min (13 steps) on 16 vCPUs (AMD EPYC), summing to 38 min.", "r²SCAN single point, 47 runs: from 8 s (14 atoms, 162 k-points) to 95 s (84 atoms, 9 k-points, spin-polarised) on 16 vCPUs (AMD EPYC), summing to 53 min.", "r²SCAN single point (14 atoms, 54 k-points): 11 s on 4 vCPUs (AMD EPYC).", "Together these used 25 vCPU-hours.", "Its runs, timed or not, include those on the perfect crystal."]}}